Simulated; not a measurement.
{"formula": "C12H12CoN10O2", "space_group": "Aea2", "property": "Bader charges", "method": {"name": "r²SCAN+rVV10, with Bader's analysis of the density", "program": "our DFT code", "known_error": "In our tests on over 100 crystals, our DFT code's and VASP's mean charges of an element differed by 0.01 e in the median, and by about 0.3 e at most, in perchlorates, where our DFT code's match a calculation with all the electrons."}, "notes": ["Sites are numbered by element in the order of the structure's list, and are given only where an element's atoms differ by 0.05 e or more.", "A Bader charge is not an oxidation state: in a salt it's usually smaller, and in an alloy it also counts how the atoms share the space.", "Our own script averages the atoms' charges, and gives any maximum of the density on a bond between two like atoms of a non-metal or metalloid to those atoms.", "The remaining notes are on the crystal's structure and ground state.", "Without a U, the gap in r²SCAN+rVV10 of a compound with moments on an open d shell can be several times too narrow.", "r²SCAN+rVV10 can choose the wrong magnetic order, or give one to a crystal that really has none."], "caution": "The crystal's structure or ground state is in some doubt; see the notes after the results.", "structure": {"cell": {"a": 12.401, "b": 15.98, "c": 7.363}, "sites": [["Co", "4a", 0, 0, 0.0064], ["C", "8b", 0.0278, 0.1857, 0.1044], ["C", "8b", 0.0693, 0.2661, 0.0997], ["C", "8b", 0.1449, 0.1404, 0.8836], ["C", "8b", 0.1559, 0.2827, 0.984], ["C", "8b", 0.1935, 0.2181, 0.8737], ["C", "8b", 0.2124, 0.3625, 0.9909], ["O", "4a", 0, 0, 0.2916], ["O", "4a", 0, 0, 0.7323], ["N", "8b", 0.064, 0.1235, 0.999], ["N", "8b", 0.1595, 0.4488, 0.5075], ["N", "8b", 0.1696, 0.4363, 0.0422], ["N", "8b", 0.1816, 0.3693, 0.4661], ["N", "8b", 0.2481, 0.4894, 0.5521], ["H", "8b", 0.0368, 0.33, 0.6969], ["H", "8b", 0.0567, 0.4733, 0.1576], ["H", "8b", 0.0392, 0.3134, 0.1918], ["H", "8b", 0.0585, 0.4807, 0.8693], ["H", "8b", 0.1721, 0.0897, 0.7976], ["H", "8b", 0.2608, 0.2279, 0.783]], "relaxed_in": "r²SCAN+rVV10", "starting_structure": "a measured one from the Crystallography Open Database"}, "values": {"mean_charges_e": {"Co": 1.41, "C": 0.34, "O": -1.26, "N": -0.63, "H": 0.27}, "charges_of_unlike_sites_e": {"C1": 0.56, "C2": -0.02, "C3": 0.53, "C4": -0.01, "C5": -0.01, "C6": 1.02, "N1": -1.33, "N2": -0.23, "N3": -0.78, "N4": -0.7, "N5": -0.12, "H1": 0.08, "H2": 0.64, "H3": 0.1, "H4": 0.62, "H5": 0.12, "H6": 0.09}, "mean_basin_volumes_Å3": {"Co": 9.3, "C": 9.9, "O": 17.3, "N": 12.9, "H": 4.5}}, "ground_state": {"method": "r²SCAN+rVV10", "program": "our DFT code", "energy_above_hull_meV_per_atom": 240, "magnetic_order": "ferromagnetic", "kind_of_order_is_decided_in_this_method": false}, "notes_on_the_results": {"notes": ["The basins leave out 5% of the cell, where the density is under 0.001 electrons per bohr³.", "The remaining notes are on the crystal's structure and ground state.", "The magnetic order is undecided, since the lowest states are too close to rank with confidence. The spins lie 7.2 Å or more apart and hardly couple, so they would be paramagnetic at all but the lowest temperatures.", "The gap depends on the order: in r²SCAN+rVV10 and on the same k-points, another state, with opposed spins and no net moment, has a gap that is 0.05 eV wider."]}, "run_times": {"this_property": ["Our DFT code, r²SCAN+rVV10 single point with Bader charges (74 atoms, 108 k-points, spin-polarised): 3.0 min on 16 vCPUs (AMD EPYC)."]}}